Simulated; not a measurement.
{"formula": "La4AsS3", "space_group": "Pm-3m", "property": "Bader charges", "method": {"name": "r²SCAN+rVV10, with Bader's analysis of the density", "program": "our DFT code", "known_error": "In our tests on over 100 crystals, our DFT code's and VASP's mean charges of an element differed by 0.01 e in the median, and by about 0.3 e at most, in perchlorates, where our DFT code's match a calculation with all the electrons."}, "notes": ["A Bader charge is not an oxidation state: in a salt it's usually smaller, and in an alloy it also counts how the atoms share the space.", "Our own script averages the atoms' charges, and gives any maximum of the density on a bond between two like atoms of a non-metal or metalloid to those atoms.", "Electrons between the atoms, as in an electride, count as an atom's unless the density has a maximum there."], "values": {"mean_charges_e": {"La": 1.6, "As": -1.8, "S": -1.54}, "mean_basin_volumes_Å3": {"La": 22.7, "As": 33.1, "S": 28.9}}, "structure": {"cell": {"a": 5.95}, "sites": [["La", "1a", 0, 0, 0], ["La", "3c", 0, 0.5, 0.5], ["As", "1b", 0.5, 0.5, 0.5], ["S", "3d", 0.5, 0, 0]], "relaxed_in": "r²SCAN+rVV10", "starting_structure": "a calculated one from the Alexandria database"}, "ground_state": {"method": "r²SCAN+rVV10", "program": "our DFT code", "energy_above_hull_meV_per_atom": 2, "magnetic_order": "none"}, "run_times": {"this_property": ["Our DFT code, r²SCAN+rVV10 single point with Bader charges (8 atoms, 500 k-points): 17 s on 4 vCPUs (AMD EPYC)."]}}